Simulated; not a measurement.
{"formula": "La3Ag2Ga7", "space_group": "R-3m", "property": "Bader charges", "method": {"name": "r²SCAN, with Bader's analysis of the density", "program": "our DFT code", "known_error": "In our tests on over 100 crystals, our DFT code's and VASP's mean charges of an element differed by 0.01 e in the median, and by about 0.3 e at most, in perchlorates, where our DFT code's match a calculation with all the electrons."}, "notes": ["Sites are numbered by element in the order of the structure's list, and are given only where an element's atoms differ by 0.05 e or more.", "A Bader charge is not an oxidation state: in a salt it's usually smaller, and in an alloy it also counts how the atoms share the space.", "Our own script averages the atoms' charges, and gives any maximum of the density on a bond between two like atoms of a non-metal or metalloid to those atoms.", "Electrons between the atoms, as in an electride, count as an atom's unless the density has a maximum there."], "values": {"mean_charges_e": {"La": 1.28, "Ag": -0.53, "Ga": -0.4}, "charges_of_unlike_sites_e": {"La1": 1.45, "La2": 1.2}, "mean_basin_volumes_Å3": {"La": 23.1, "Ag": 20.3, "Ga": 19.7}}, "structure": {"cell": {"a": 5.67, "c": 26.739}, "sites": [["La", "3a", 0, 0, 0], ["La", "6c", 0, 0, 0.1412], ["Ag", "6c", 0, 0, 0.3379], ["Ga", "3b", 0, 0, 0.5], ["Ga", "18h", 0.16, 0.84, 0.2508]], "relaxed_in": "r²SCAN", "starting_structure": "a calculated one from the Alexandria database"}, "ground_state": {"method": "r²SCAN", "program": "our DFT code", "energy_above_hull_meV_per_atom": 108, "magnetic_order": "none"}, "run_times": {"this_property": ["Our DFT code, r²SCAN single point with Bader charges (12 atoms, 392 k-points): 51 s on 4 vCPUs (Intel Xeon)."]}}